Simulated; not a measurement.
{"formula": "GaAlO3", "space_group": "C2/m", "property": "point defect", "of": {"defect": "interstitial Al"}, "method": {"name": "r²SCAN supercell at one k-point, searched from several starting structures in PBEsol, corrected for its size, and set against HSE06's band edges, with the energies of the states that are stable or nearly so from a larger supercell of 190 atoms", "program": "VASP 6.6.1, with our DFT code for the band edges and the permittivity, and pydefect 0.10.1 for the correction", "known_error": "This sort of defect wasn't checked systematically, but donors' levels deeper than 0.1 eV were 0.4 eV from measured ones on average, and anion vacancies' 0.6 eV; formation energies were 0.5 eV off for Schottky and Frenkel pairs, nearly all in halides, and a like calculation of neutral oxygen vacancies was 0.8 eV off; those tests had no larger supercell."}, "notes": ["Charges from +3 to +1 were calculated, in a supercell of 100 atoms whose images lie 10.3 Å apart. There, at one mean-value k-point, away from Γ, VASP relaxed 24 defect structures with PBEsol, and then, with r²SCAN, the best at each charge that the defect held. A relaxation stops, often at its first step in the second functional, once it is predicted to gain under 4 meV more in the first or 8 meV in the second, and that gain is counted. One that runs out of steps may have up to 50 meV left. The size correction (after Kumagai and Oba) uses a static permittivity of 8.4 to 11.1 by axis.", "The remaining notes are on the crystal's structure and ground state.", "The gap in r²SCAN is typically 20 to 30% too narrow, by our tests."], "caution": "Some of these results are doubtful; see the notes after them.", "values": {"host_band_gap_eV": 5.14, "stable_charges": [3, 1], "further_charges_may_be_stable": true, "transition_levels": [{"charges": "+3/+1", "above_valence_band_eV": 3.77, "below_conduction_band_eV": 1.37}], "formation_energy_with_fermi_level_at_valence_band_top_eV": {"+3": -5.02, "+2": -1.13, "+1": 2.51}, "formation_energy_with_fermi_level_in_mid_gap_eV": 2.69, "growth_for_these_energies": {"favours_the_defect": "most", "chemical_potentials_from_elements_at_0_K_eV": {"Al": -3.23}, "in_equilibrium_with": ["solid Al₂O₃ from the Materials Project", "solid Ga₂O₃ from the Materials Project", "solid GaO from our own calculations"]}, "opposite_growth": {"chemical_potentials_from_elements_at_0_K_eV": {"Al": -6.62}, "in_equilibrium_with": ["O₂ gas at 1000 K and 1 bar", "solid Al₂O₃ from the Materials Project"], "adds_to_formation_energy_eV": 3.39}, "capture_of_a_carrier": {"charge_before": 1, "captures": "hole", "zero_phonon_line_eV": 3.64, "relaxation_energy_eV": 1.25, "mean_phonon_energy_meV": 78, "huang_rhys_factor": 16.0, "classical_barrier_to_nonradiative_capture_eV": 1.15, "emission_peak_if_radiative_eV": 2.4, "emission_width_at_300_K_eV": 0.77}}, "structure": {"cell": {"a": 12.003, "b": 2.954, "c": 5.724, "beta": 104.26}, "sites": [["Ga", "4i", 0.0915, 0, 0.2969], ["Al", "4i", 0.3399, 0, 0.1816], ["O", "4i", 0.1651, 0, 0.6174], ["O", "4i", 0.1751, 0, 0.0611], ["O", "4i", 0.4988, 0, 0.2409]], "relaxed_in": "r²SCAN", "starting_structure": "an ordered model of a disordered alloy, made by putting other elements into a structure from the Materials Project or the Crystallography Open Database and relaxing it with the learned potential PET-OMat"}, "ground_state": {"method": "r²SCAN", "program": "our DFT code", "energy_above_hull_meV_per_atom": 2, "magnetic_order": "none"}, "notes_on_the_results": {"notes": ["Aligned by the mean electrostatic potential, HSE06's valence-band top lies 0.88 eV below r²SCAN's, and its conduction-band bottom 0.28 eV above r²SCAN's, whose gap is 3.97 eV with the supercell's settings. Unless it is said below, a deep level stays put while those edges move, so its depth changes by that edge's shift.", "With r²SCAN, VASP also relaxed the states that are stable or nearly so in a larger supercell, of 190 atoms whose images lie 13.1 Å apart, and corrected them likewise. That changed their energies by +0.14 eV at +3, +0.05 eV at +2 and −0.03 eV at +1. The results include those changes, while the structures, the relaxation that follows a capture and any other state's energy are the first cell's. Counting from the valence-band top, the first cell alone gave (+3/+1) at 3.85 eV; (+1/0) shallow, about 0.053 eV from the conduction-band bottom by a hydrogen-like model. Not all of that is settled. A still larger cell might move the formation energy by up to as much again, either way.", "The level (+3/+1) takes more than one electron at once (negative U), and there the charge +2 lies 0.12 eV higher.", "At a charge of +3, it has 6 O at 1.81 to 2.00 Å, and one Ga atom has moved 1.4 Å away from it. At a charge of +1, it has 6 O at 1.80 to 2.07 Å, and one Ga atom has moved 1.4 Å away from it.", "These energies put the crystal 2 meV per atom above its competing phases of other formulas, which is within the functional's error, so it is taken as level with them, which narrows the chemical potentials' range or fixes them. From its element at 0 K, whatever else that would form, it costs 3.23 eV less.", "At a charge of +1 the defect can capture a hole from the valence-band top, which frees 3.64 eV. The atoms then move, by 2.0 amu^½ Å in mass-weighted distance, and give 1.25 eV to phonons, so the emission peaks at 2.40 eV. Of that relaxation, 0.34 eV is the correction for the cell's size, mostly for the ions' polarisation beyond it. The motion and its forces are only those within the cell. By the forces that set off that motion, the phonons' mean energy is 78 meV, and so the Huang–Rhys factor is 16. That makes the band 0.73 eV wide at half its height in the cold, and 0.77 eV at 300 K. The two states' parabolas cross 1.2 eV up, which is the classical barrier to capture without light. Any error in HSE06's gap passes into these energies. This capture is at the level (+2/+1), 3.64 eV above the valence-band top and 1.50 eV below the conduction-band bottom. That isn't among the levels above, since the state at a charge of +2 misses being stable by 0.12 eV where it comes nearest. In that state, with one unpaired electron and 38% of the atoms' spin on one Ga, it has 6 O at 1.80 to 2.05 Å, and one Ga atom has moved 1.3 Å away from it. Stiff modes rule the phonons' mean energy, so the Huang–Rhys factor is a lower bound. The hole is taken from its band's edge, though by this method it first traps itself in this crystal, by 0.63 eV, which would lower the zero-phonon line by as much. In our tests in GaN, this method's emission peaks were 0.15 to 0.9 eV too low.", "No run was made at a negative charge, since the search stops where PBEsol shows no level of the defect's own for more electrons, so such a state isn't ruled out. No search was made for a distortion that traps its electron on the host's atoms, and one so light is taken to stay free.", "No charge more negative than +1 was calculated. The defect may rearrange again to take more carriers, so which of those are stable isn't known.", "These numbers aren't settled, and are only for information. With the Fermi level at the valence-band top, the formation energy came out at 7.60 eV at a charge of 0. Counted from the valence-band top, the runs put the level (+1/0) at 5.08 eV.", "O₂ is taken as no richer than at 1000 K and 1 bar, and all else is at 0 K. With the Fermi level less than 1.67 eV above the valence-band top its energy is below zero, so it would form until it had pushed the Fermi level back.", "The size correction reaches 2.0 eV in the first supercell, so the energy at a charge of +3 is less sure. Each charge's spin was chosen at a k-point that splits degenerate levels, and in PBEsol unless another came close there, so a higher one may be the true one. Only its likeliest places were calculated, so a lower one may have been missed. Only the nearest neighbours are listed, so longer bonds may be left out. HSE06 often makes so wide a gap too narrow, by a few tenths of an eV or, in the widest, by over 2 eV, so levels may lie further from one edge or both than is given, and one just inside the true gap may be missed. The edges' error also passes into the formation energies of charged states, and of those with a shallow or localised carrier."]}, "run_times": {"this_property": ["Our DFT code, r²SCAN single point (10 atoms, 96 k-points): 6 s on 4 vCPUs (AMD EPYC).", "Our DFT code, HSE06 single point with band energies (10 atoms, 80 k-points, bands at 3 k-points): 32 s on 16 vCPUs (AMD EPYC).", "Our DFT code, r²SCAN single point with band energies (10 atoms, 200 k-points, bands at 4 k-points): 9 s on 4 vCPUs (AMD EPYC).", "Our DFT code, r²SCAN DFPT Γ-point phonons, permittivity and Born charges with their ground state (10 atoms, 96 k-points, further k-points of its own for the field's response): 14 s on 16 vCPUs (AMD EPYC).", "pydefect, finite-size charge corrections, 32 runs: 2 to 3 s each on 4 vCPUs, summing to 84 s.", "Its runs, timed or not, include those on the perfect crystal, and any on an element, but not those behind its hull of competing phases."]}}